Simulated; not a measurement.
{"formula": "Sc2CoRu", "space_group": "Fm-3m", "property": "plasma frequency and Fermi velocity", "method": {"name": "r²SCAN", "program": "The DFT code and BoltzTraP2 26.3.1", "known_error": "In our tests on 28 metals, its plasma frequencies missed the measured ones by 13% in the median and were mostly too high, most of all in the magnets Fe and FeSn, at 1.7 and 2.6 times the measured."}, "notes": ["BoltzTraP2 interpolated the bands from 1248 irreducible k-points. The sums over the Fermi surface are at 300 K, without spin–orbit coupling. The plasma frequency is Drude's, unscreened. All electrons are taken to have one mean free path λ, which isn't calculated. Correlations that make electrons heavier are left out.", "These are the figures of the magnetic order that is given, and can change much with that order.", "The remaining notes are on the crystal's structure and ground state.", "r²SCAN puts the magnetic metals Cr, Fe and Co too low in energy beside many of their compounds, so one that has been made can seem unstable, most of all where that element is among its competing phases.", "r²SCAN can give a metal moments that are too large, or that the real one lacks, and can choose the wrong order."], "values": {"plasma_frequency_eV": 3.91, "rms_fermi_velocity_1e5_m_per_s": 3.57, "resistivity_times_mean_free_path_1e-16_ohm_m2": 12.5}, "structure": {"cell": {"a": 6.348}, "sites": [["Sc", "8c", 0.25, 0.25, 0.25], ["Co", "4a", 0, 0, 0], ["Ru", "4b", 0.5, 0.5, 0.5]], "relaxed_in": "r²SCAN", "starting_structure": "a calculated one from the Open Quantum Materials Database"}, "ground_state": {"method": "r²SCAN", "program": "dft", "energy_above_hull_meV_per_atom": 24, "magnetic_order": "antiferromagnetic"}, "notes_on_the_results": {"notes": ["On their own k-mesh, these sums have 0.73 states per eV and atom at the Fermi level."]}, "run_times": {"this_property": ["r²SCAN single point with band energies, 8 runs (8 atoms, 864 k-points, spin-polarised): from 19 s (bands at 88 k-points) to 30 s (bands at 320 k-points) on 16 vCPUs (AMD EPYC), summing to 3.2 min.", "BoltzTraP2, band interpolation and Boltzmann transport, 4 runs (8 atoms, 8 bands): from 7 s (88 irreducible k-points) to 13 s (1,248 irreducible k-points) on 4 vCPUs (AMD EPYC), summing to 36 s.", "Together these used 54 vCPU-minutes."]}}